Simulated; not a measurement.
{"formula": "RbNiPS4", "space_group": "I4/mcm", "property": "spin–orbit splittings at the band edges", "method": {"name": "r²SCAN with spin–orbit coupling", "program": "dft", "known_error": "In our tests on 11 semiconductors with no atom heavier than tellurium, r²SCAN's split-off energies were typically 5% under the measured ones (in Carrier and Wei, arXiv:cond-mat/0403409), while its gaps are usually too narrow, and its spin splittings have had only one test against measurement (Sakano et al., arXiv:1205.3005)."}, "notes": ["The bands, and so the gap, were made self-consistent with spin–orbit coupling, with no atom moved.", "The crystal has an inversion, which with time reversal keeps every level twofold, so no band's spins are split.", "Coordinates of k are in the reciprocal axes of the conventional cell.", "The remaining notes are on the crystal's structure and ground state.", "The gap in r²SCAN+rVV10 is typically 20 to 30% too narrow, by our tests."], "values": {"r²SCAN_gap_without_the_coupling_eV": 1.19, "r²SCAN_gap_with_the_coupling_eV": 1.18, "valence_top_at": "zone-boundary point k = (0, 0, 1)", "conduction_bottom_at": "zone-boundary point k = (0.5, 0.5, 0)", "valence_spin_splitting_meV": 0, "valence_spin_splitting_coefficient_α_eV_Å": 0, "conduction_spin_splitting_meV": 0, "conduction_spin_splitting_coefficient_α_eV_Å": 0}, "structure": {"cell": {"a": 8.029, "c": 11.797}, "sites": [["Rb", "4a", 0, 0, 0.25], ["Ni", "4d", 0, 0.5, 0], ["P", "4b", 0, 0.5, 0.25], ["S", "16l", 0.1344, 0.6344, 0.1342]], "relaxed_in": "r²SCAN+rVV10", "starting_structure": "a calculated one from the Open Quantum Materials Database"}, "ground_state": {"method": "r²SCAN+rVV10", "program": "dft", "energy_above_hull_meV_per_atom": 27, "magnetic_order": "none"}, "notes_on_the_results": {"notes": ["Without the coupling, neither edge is a threefold level that lies clear of the other bands, so no split-off energy is given."]}, "run_times": {"this_property": ["r²SCAN single point, 2 runs (14 atoms): 8 s (3×3×3 k-mesh) and 14 s (5×5×5 k-mesh) on 4 vCPUs (Intel Xeon).", "r²SCAN single point with band energies, 2 runs (14 atoms, 3×3×3 k-mesh): 8 s (bands at 22 k-points) and 19 s (bands at 37 k-points) on 4 vCPUs (AMD EPYC).", "r²SCAN+SOC single point with band energies (14 atoms, 3×3×3 k-mesh, with a search for the band edges over many further k-points): 9 s on 16 vCPUs (AMD EPYC).", "Together these used 5.7 vCPU-minutes."]}}